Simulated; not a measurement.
{"material": "TiN(001) on NiSi(111) (MnP structure)", "family": "metal films on silicides and a germanide", "design": {"metal": "TiN(001)", "substrate": "NiSi(111)"}, "interface": "TiN(001) on NiSi(111) (MnP structure)", "metal_structure": "rock salt", "model": "A clean film on a clean face, at 0 K. It is strained to a common cell with at least six of its atoms to a layer, and never to a smaller one or a multiple of that, even where the two lattices match, so it usually meets the face at many different sites. The work of adhesion is the work to part them, or twice the metal's surface energy if that is less. The contact angle follows from it by the Young–Dupré equation.", "method": "r²SCAN+rVV10 with PAW at 450 eV, in the DFT code. The learned potential PET-MAD searched for the face's reconstruction and the film's placing, and DFT relaxed the lowest that it found, with the ceramic's lower half held and the film's outer layers rigid. There is no dipole correction. Each material's crystal and surface energy, and an insulator's band edges, were calculated once beforehand, and aren't among this design's timed runs.", "check_against_measurements": {"summary": "No measurement of wetting was found for these crystals, so the values are unchecked. On insulating oxides and halides, the same method's changes were 0.73 J/m² off, against 0.84 for predicting none.", "properties": {}}, "known_limit": "The work to part is the strained film's, while the metal's surface energy is the unstrained one. The contact angle, the cap on the work of adhesion and any interface energy therefore mix the two, and may be biased where the strain changes the film's area by over 5%, as it does in this cell. The size of that bias wasn't calculated.", "warnings": ["The film is perfectly ordered, and none of its elements is let gather at a face. Its contact angle is only formal."], "work_of_adhesion_J_per_m2": 1.94, "work_to_part_J_per_m2": 1.94, "work_to_part_before_sides_relax_J_per_m2": 3.13, "work_to_part_by_PET_MAD_J_per_m2": 1.14, "given_back_as_sides_relax_J_per_m2": {"film": 0.89, "ceramic": 0.29}, "contact_angle_degrees": 85, "metal_surface_energy_J_per_m2": 1.78, "ceramic_surface_energy_mean_of_both_faces_J_per_m2": 2.08, "first_layer_above_highest_ceramic_atom_angstrom": 1.74, "first_layer_to_nearest_ceramic_atom": {"N–Ni": {"least_angstrom": 1.84, "mean_angstrom": 2.95, "film_atoms": 9, "film_atoms_near_the_least": 2, "near_means_within_angstrom": 0.35}, "N–Si": {"least_angstrom": 2.78, "mean_angstrom": 3.11, "film_atoms": 9, "film_atoms_near_the_least": 4, "near_means_within_angstrom": 0.35}, "Ti–Ni": {"least_angstrom": 2.56, "mean_angstrom": 2.73, "film_atoms": 9, "film_atoms_near_the_least": 7, "near_means_within_angstrom": 0.35}, "Ti–Si": {"least_angstrom": 2.62, "mean_angstrom": 2.9, "film_atoms": 9, "film_atoms_near_the_least": 6, "near_means_within_angstrom": 0.35}}, "in_the_top_angstrom_of_a_cell_of_the_bare_face": "3 Ni and 4 Si", "area_angstrom2": 75.8, "film_principal_strains": [-0.0099, -0.0472], "angle_as_laid_between_film_shortest_in_plane_bond_and_face_shortest_repeat_degrees": 0.0, "k_mesh": [4, 2, 1], "crystals": ["NiSi is indexed in Pnma, with a = 5.106 Å, b = 3.337 Å, c = 5.549 Å, as DFT relaxed it. It started from the Crystallography Open Database's entry 2300558, which PET-MAD relaxed first."], "structure_relaxed_by_PET_MAD": {"cell_angstrom": [[-1.825, 6.212, 0.0], [-10.375, -6.212, 0.0], [0.0, 0.0, 28.475]], "elements": ["Ni", "Ni", "Si", "Si", "Ni", "Ni", "Si", "Si", "Si", "Si", "Ni", "Ni", "Si", "Si", "Ni", "Ni", "Ni", "Ni", "Si", "Si", "Ni", "Ni", "Si", "Si", "Si", "Si", "Ni", "Ni", "Si", "Si", "Ni", "Ni", "Ni", "Ni", "Si", "Si", "Ni", "Ni", "Si", "Si", "Si", "Si", "Ni", "Ni", "Si", "Si", "Ni", "Ni", "Ni", "Ni", "Si", "Si", "Ni", "Ni", "Si", "Si", "Si", "Si", "Ni", "Ni", "Si", "Si", "Ni", "Ni", "Ti", "Ti", "Ti", "Ti", "Ti", "Ti", "Ti", "Ti", "Ti", "N", "N", "N", "N", "N", "N", "N", "N", "N", "Ti", "Ti", "Ti", "Ti", "Ti", "Ti", "Ti", "Ti", "Ti", "N", "N", "N", "N", "N", "N", "N", "N", "N", "Ti", "Ti", "Ti", "Ti", "Ti", "Ti", "Ti", "Ti", "Ti", "N", "N", "N", "N", "N", "N", "N", "N", "N", "Ti", "Ti", "Ti", "Ti", "Ti", "Ti", "Ti", "Ti", "Ti", "N", "N", "N", "N", "N", "N", "N", "N", "N"], "positions_angstrom": [[-3.562, 3.434, 5.5], [-7.837, -2.779, 5.5], [-5.725, 2.966, 5.784], [-9.999, -3.246, 5.784], [-5.587, -1.669, 6.157], [-11.687, -1.669, 6.157], [-4.024, -0.013, 6.136], [-10.124, -0.013, 6.136], [-1.659, -0.665, 6.048], [-7.759, -0.665, 6.048], [-6.199, 0.843, 6.418], [-10.474, -5.369, 6.418], [-1.908, 2.265, 6.472], [-8.008, 2.265, 6.472], [-4.117, 1.948, 7.347], [-8.392, -4.264, 7.347], [-3.238, -1.781, 7.529], [-9.338, -1.781, 7.529], [-11.575, -2.106, 8.31], [-5.475, -2.106, 8.31], [-1.101, -0.59, 8.47], [-7.201, -0.59, 8.47], [-5.799, 1.17, 8.656], [-10.074, -5.042, 8.656], [-3.348, 0.187, 8.691], [-9.448, 0.187, 8.691], [-1.939, 1.95, 8.837], [-8.039, 1.95, 8.837], [-3.658, 3.48, 9.061], [-7.932, -2.732, 9.061], [-5.898, 3.158, 9.784], [-10.173, -3.054, 9.784], [-5.043, -0.569, 10.083], [-11.154, -0.573, 10.05], [-3.044, 5.319, 10.756], [-7.29, -0.86, 10.76], [-2.941, 0.638, 11.022], [-8.999, 0.654, 11.003], [-1.513, 2.381, 11.112], [-7.605, 2.412, 11.132], [-5.163, 1.426, 11.239], [-9.411, -4.79, 11.167], [-3.763, 3.188, 11.386], [-8.036, -3.028, 11.357], [-3.652, -1.512, 11.632], [-9.723, -1.49, 11.503], [-1.617, 4.356, 12.252], [-5.904, -1.816, 12.282], [-0.722, 0.626, 12.397], [-6.866, 0.627, 12.575], [-2.947, 0.401, 13.351], [-9.047, 0.305, 13.377], [-4.743, 1.879, 13.529], [-9.046, -4.453, 13.456], [-3.277, 3.626, 13.754], [-7.476, -2.927, 13.654], [-0.877, 2.662, 13.661], [-6.933, 2.64, 13.644], [-3.651, -1.833, 13.884], [-9.713, -1.925, 13.704], [-5.416, -0.305, 14.036], [-11.446, -0.38, 13.951], [-2.986, 6.905, 14.738], [-7.578, -0.925, 14.656], [-7.407, 4.9, 16.532], [-5.451, 2.794, 16.544], [-5.379, 6.921, 16.029], [-9.554, 2.834, 16.505], [-7.575, 0.81, 16.649], [-11.587, 0.749, 16.602], [-11.519, 4.892, 16.53], [-13.756, -1.371, 16.529], [-13.617, 2.808, 16.531], [-5.386, 4.898, 16.593], [-3.436, 2.749, 16.594], [-13.715, 0.715, 16.578], [-7.506, 2.832, 16.569], [-7.335, 6.993, 16.634], [-9.597, 0.774, 16.61], [-9.463, 4.92, 16.575], [-11.714, -1.367, 16.635], [-11.566, 2.813, 16.624], [-7.334, 6.964, 18.725], [-5.391, 4.9, 18.726], [-3.436, 2.79, 18.711], [-9.464, 4.893, 18.733], [-7.497, 2.834, 18.729], [-11.566, 2.813, 18.718], [-9.606, 0.751, 18.735], [-13.69, 0.726, 18.717], [-11.709, -1.341, 18.73], [-7.426, 4.899, 18.674], [-5.462, 2.822, 18.668], [-5.322, 6.95, 18.73], [-9.528, 2.829, 18.663], [-7.562, 0.754, 18.695], [-11.644, 0.734, 18.691], [-11.494, 4.887, 18.668], [-13.74, -1.338, 18.662], [-13.604, 2.794, 18.67], [-7.428, 4.885, 20.863], [-5.464, 2.814, 20.863], [-5.325, 6.956, 20.863], [-9.531, 2.814, 20.863], [-7.567, 0.744, 20.863], [-11.633, 0.744, 20.863], [-11.495, 4.885, 20.863], [-13.736, -1.327, 20.863], [-13.597, 2.814, 20.863], [-5.395, 4.885, 20.863], [-3.431, 2.814, 20.863], [-13.667, 0.744, 20.863], [-7.497, 2.814, 20.863], [-7.359, 6.956, 20.863], [-9.6, 0.744, 20.863], [-9.461, 4.885, 20.863], [-11.703, -1.327, 20.863], [-11.564, 2.814, 20.863], [-7.359, 6.956, 22.975], [-5.395, 4.885, 22.975], [-3.431, 2.814, 22.975], [-9.461, 4.885, 22.975], [-7.497, 2.814, 22.975], [-11.564, 2.814, 22.975], [-9.6, 0.743, 22.975], [-13.667, 0.743, 22.975], [-11.703, -1.327, 22.975], [-7.428, 4.885, 22.975], [-5.464, 2.814, 22.975], [-5.325, 6.956, 22.975], [-9.531, 2.814, 22.975], [-7.567, 0.744, 22.975], [-11.633, 0.744, 22.975], [-11.495, 4.885, 22.975], [-13.736, -1.327, 22.975], [-13.597, 2.814, 22.975]]}, "structure_relaxed_by_DFT": {"cell_angstrom": [[-1.825, 6.212, 0.0], [-10.375, -6.212, 0.0], [0.0, 0.0, 28.475]], "elements": ["Ni", "Ni", "Si", "Si", "Ni", "Ni", "Si", "Si", "Si", "Si", "Ni", "Ni", "Si", "Si", "Ni", "Ni", "Ni", "Ni", "Si", "Si", "Ni", "Ni", "Si", "Si", "Si", "Si", "Ni", "Ni", "Si", "Si", "Ni", "Ni", "Ni", "Ni", "Si", "Si", "Ni", "Ni", "Si", "Si", "Si", "Si", "Ni", "Ni", "Si", "Si", "Ni", "Ni", "Ni", "Ni", "Si", "Si", "Ni", "Ni", "Si", "Si", "Si", "Si", "Ni", "Ni", "Si", "Si", "Ni", "Ni", "Ti", "Ti", "Ti", "Ti", "Ti", "Ti", "Ti", "Ti", "Ti", "N", "N", "N", "N", "N", "N", "N", "N", "N", "Ti", "Ti", "Ti", "Ti", "Ti", "Ti", "Ti", "Ti", "Ti", "N", "N", "N", "N", "N", "N", "N", "N", "N", "Ti", "Ti", "Ti", "Ti", "Ti", "Ti", "Ti", "Ti", "Ti", "N", "N", "N", "N", "N", "N", "N", "N", "N", "Ti", "Ti", "Ti", "Ti", "Ti", "Ti", "Ti", "Ti", "Ti", "N", "N", "N", "N", "N", "N", "N", "N", "N"], "positions_angstrom": [[-3.562, 3.434, 5.5], [-7.837, -2.779, 5.5], [-5.725, 2.966, 5.784], [-9.999, -3.246, 5.784], [-5.587, -1.669, 6.157], [-11.687, -1.669, 6.157], [-4.024, -0.013, 6.136], [-10.124, -0.013, 6.136], [-1.659, -0.665, 6.048], [-7.759, -0.665, 6.048], [-6.199, 0.843, 6.418], [-10.474, -5.369, 6.418], [-1.908, 2.265, 6.472], [-8.008, 2.265, 6.472], [-4.117, 1.948, 7.347], [-8.392, -4.264, 7.347], [-3.238, -1.781, 7.529], [-9.338, -1.781, 7.529], [-11.575, -2.106, 8.31], [-5.475, -2.106, 8.31], [-1.101, -0.59, 8.47], [-7.201, -0.59, 8.47], [-5.799, 1.17, 8.656], [-10.074, -5.042, 8.656], [-3.348, 0.187, 8.691], [-9.448, 0.187, 8.691], [-1.939, 1.95, 8.837], [-8.039, 1.95, 8.837], [-3.658, 3.48, 9.061], [-7.932, -2.732, 9.061], [-5.898, 3.158, 9.784], [-10.173, -3.054, 9.784], [-5.035, -0.573, 10.083], [-11.136, -0.598, 10.044], [-3.022, 5.303, 10.76], [-7.281, -0.897, 10.76], [-2.93, 0.632, 11.011], [-8.986, 0.632, 10.987], [-1.501, 2.383, 11.12], [-7.586, 2.387, 11.135], [-5.147, 1.424, 11.228], [-9.415, -4.809, 11.136], [-3.749, 3.187, 11.406], [-8.006, -3.064, 11.322], [-3.648, -1.522, 11.623], [-9.711, -1.522, 11.514], [-1.616, 4.336, 12.296], [-5.904, -1.854, 12.305], [-0.724, 0.608, 12.394], [-6.847, 0.597, 12.555], [-2.958, 0.338, 13.322], [-9.061, 0.276, 13.349], [-4.707, 1.855, 13.522], [-9.034, -4.47, 13.379], [-3.275, 3.656, 13.831], [-7.49, -2.958, 13.653], [-0.837, 2.635, 13.658], [-6.926, 2.586, 13.679], [-3.654, -1.886, 13.858], [-9.732, -1.926, 13.713], [-5.365, -0.314, 14.027], [-11.451, -0.362, 13.992], [-3.068, 6.913, 14.718], [-7.566, -0.931, 14.618], [-7.424, 4.938, 16.455], [-5.487, 2.816, 16.41], [-5.419, 6.957, 15.99], [-9.574, 2.87, 16.39], [-7.615, 0.832, 16.522], [-11.602, 0.764, 16.49], [-11.554, 4.916, 16.333], [-13.772, -1.35, 16.35], [-13.624, 2.832, 16.453], [-5.396, 4.92, 16.556], [-3.467, 2.756, 16.54], [-13.737, 0.737, 16.535], [-7.527, 2.873, 16.519], [-7.376, 7.014, 16.569], [-9.617, 0.793, 16.528], [-9.492, 4.946, 16.52], [-11.746, -1.35, 16.607], [-11.587, 2.837, 16.552], [-7.357, 6.984, 18.616], [-5.404, 4.913, 18.624], [-3.458, 2.812, 18.601], [-9.491, 4.91, 18.605], [-7.515, 2.857, 18.623], [-11.584, 2.846, 18.616], [-9.625, 0.771, 18.626], [-13.71, 0.745, 18.586], [-11.729, -1.312, 18.623], [-7.45, 4.918, 18.607], [-5.485, 2.842, 18.599], [-5.344, 6.97, 18.648], [-9.551, 2.845, 18.592], [-7.582, 0.775, 18.6], [-11.666, 0.762, 18.609], [-11.519, 4.91, 18.587], [-13.759, -1.326, 18.59], [-13.62, 2.821, 18.602], [-7.45, 4.904, 20.778], [-5.486, 2.834, 20.778], [-5.347, 6.975, 20.778], [-9.552, 2.834, 20.778], [-7.588, 0.763, 20.778], [-11.655, 0.763, 20.778], [-11.516, 4.904, 20.778], [-13.758, -1.308, 20.778], [-13.619, 2.834, 20.778], [-5.416, 4.904, 20.778], [-3.452, 2.834, 20.778], [-13.688, 0.763, 20.778], [-7.519, 2.834, 20.778], [-7.38, 6.975, 20.778], [-9.622, 0.763, 20.778], [-9.483, 4.904, 20.778], [-11.724, -1.308, 20.778], [-11.586, 2.834, 20.778], [-7.38, 6.975, 22.89], [-5.416, 4.904, 22.89], [-3.452, 2.834, 22.89], [-9.483, 4.904, 22.89], [-7.519, 2.834, 22.89], [-11.586, 2.834, 22.89], [-9.622, 0.763, 22.89], [-13.688, 0.763, 22.89], [-11.724, -1.308, 22.89], [-7.45, 4.904, 22.89], [-5.486, 2.834, 22.89], [-5.347, 6.975, 22.89], [-9.552, 2.834, 22.89], [-7.588, 0.763, 22.89], [-11.655, 0.763, 22.89], [-11.516, 4.904, 22.89], [-13.758, -1.308, 22.89], [-13.619, 2.834, 22.89]]}, "notes_on_the_results": {"warnings": ["The ceramic's top, from which the height is taken, is at its highest Ni, and 0.39 Å above the bare face's. Of the atoms in its outer 1 Å, 4 of 6 Ni have risen by 0.11 to 0.39 Å and 1 of 8 Si has sunk by 0.13 Å. The rest have kept their heights within 0.1 Å.", "Relaxed from where they part, the two sides would give 2.12 J/m². The work to part is less, since a side lies lower when it's relaxed as it was first made."]}, "run_times": ["search of a film's placings with PET-MAD (136 atoms): 112 s on 16 vCPUs (AMD EPYC).", "r²SCAN+rVV10 relaxation of a slab, 5 runs (64 to 136 atoms): 44 to 316 s each on 16 vCPUs (AMD EPYC)."]}